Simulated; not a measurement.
{"formula": "CuCrSe2", "space_group": "R3m", "property": "surface energy and band edges", "of": {"face": "(1 0 -1 4)", "terminations": ["Se, with CrSe at 0.18 Å beneath it as cut", "Cu, with CrSe at 1.12 Å beneath it as cut"]}, "method": {"name": "r²SCAN on a slab", "program": "dft", "known_error": "We haven't tested such a face's values against measurement."}, "notes": ["Those differ slightly, which adds to the error of any difference between the runs, and can by itself fail a check.", "The slab was started in the crystal's magnetic order, and no other was tried at the face.", "The surface stress is rough: in our test on one face of a metal, it went from 0.8 to 1.9 N/m with the mesh and the thickness.", "The moments are sizes, for each element's outermost atoms, however deep those lie. Each is within a sphere whose radius is about 0.4 of its atom's shortest bond, so a change in that bond at the face changes the value by that alone.", "The cut breaks 7.0 Cr–Se (2.51 to 2.63 Å) and 7.0 Cu–Se (2.47 Å) bonds per nm², besides 3.5 Cu–Cr (2.73 Å) contacts, for the two new faces together.", "The slab's two sides differ, so its energy and stress are their means, and any pair of numbers is in the order of the terminations.", "The slab's atoms weren't shaken in DFT, so any distortion that orders the orbitals at the face may have been missed. In our tests with a U on six faces whose ions have a choice of orbitals, shaking lowered two surface energies, by 12 and 23%.", "The slab is bare and stoichiometric. A learned potential (PET-OMat) chose its cut and starting positions, from which r²SCAN relaxed it, with its middle held. A reconstruction may have been missed.", "The remaining notes are on the crystal's structure and ground state.", "r²SCAN can choose the wrong magnetic order, or give one to a crystal that really has none."], "caution": "Some of these results are doubtful; see the notes after them.", "values": {"mean_surface_energy_J_per_m2": 0.51, "ionisation_energy_eV": null, "electron_affinity_eV": null, "mean_tensile_surface_stress_averaged_over_directions_N_per_m": 0.5, "outer_atoms_move_out_from_slab_middle_A": [{"Se": 0.0}, {"Cu": -1.93}], "moment_within_spheres_of_topmost_atoms_μB": [{"Cr": 2.89}, {"Cr": 3.22}], "their_moment_within_spheres_in_the_crystal_μB": [{"Cr": 2.95}, {"Cr": 2.95}]}, "structure": {"cell": {"a": 3.725, "c": 19.067}, "sites": [["Cu", "3a", 0, 0, 0], ["Cr", "3a", 0, 0, 0.1434], ["Se", "3a", 0, 0, 0.397], ["Se", "3a", 0, 0, 0.8783]], "relaxed_in": "r²SCAN", "starting_structure": "a measured one from the Crystallography Open Database", "slab": {"atoms": 48, "thickness_A": 16.0, "surface_cell": {"a": 3.72, "b": 15.35, "gamma": 90.0}}}, "ground_state": {"method": "r²SCAN", "program": "dft", "energy_above_hull_meV_per_atom": 37, "magnetic_order": "antiferromagnetic"}, "notes_on_the_results": {"notes": ["Once relaxed, the slab seems to have an electric field inside, which tilts its levels from one face to the other. So its levels are unreliable, and aren't given as values.", "Relaxing forms new Cu–Cu bonds of 2.50 Å.", "It moves Cu atoms by up to 2.0 Å, so the values are of a face that has rearranged, and may no longer end as it was cut.", "The slab has no gap. That may be because its faces have states of their own or charge passes between them, but also because its d or f electrons have filled other orbitals than in the crystal, so all its values are doubtful.", "Another cut of this face gives 0.6 J/m², as the mean of its two sides.", "The remaining notes are on the crystal's structure and ground state.", "Learned potentials relaxed some other structures of this formula and put them higher, and DFT didn't calculate them, so one may still be lower.", "Without a U, the gap in r²SCAN of a compound with moments on an open d shell can be several times too narrow."]}, "run_times": {"this_property": ["The learned potential PET-OMat, first guess at the structure, which DFT may not use (8 atoms): 8 s on 4 vCPUs (Intel Xeon).", "The learned potential PET-OMat, screening and relaxations of candidate slabs, 3 runs (at most 96 atoms): from 38 s (1 face) to 4.1 min (12 faces) on 16 vCPUs, summing to 5.6 min.", "r²SCAN single point, 21 runs (spin-polarised): from 22 s (8 atoms, 208 k-points) to 6.1 min (48 atoms, 60 k-points, cell with vacuum) on 16 vCPUs (AMD EPYC), summing to 53 min.", "r²SCAN single point, 2 runs (8 atoms, spin-polarised): 58 s (264 k-points) and 61 s (285 k-points) on 4 vCPUs (AMD EPYC).", "r²SCAN relaxation in a fixed cell, 11 runs (spin-polarised, cell with vacuum): from 48 s (32 atoms, 12 k-points, 4 steps) to 6.3 min (48 atoms, 30 k-points, 8 steps) on 16 vCPUs (AMD EPYC), summing to 27 min.", "HSE06 single point with band energies (8 atoms, 64 k-points, bands at 4 k-points, spin-polarised): 52 s on 16 vCPUs (AMD EPYC).", "PBEsol+U single point, 6 runs (8 atoms, 16 k-points, spin-polarised): 3 to 10 s each on 4 vCPUs, summing to 45 s.", "PBEsol+U search for the lowest filling of the orbitals (8 atoms, 16 k-points, spin-polarised, light settings): 11 s on 4 vCPUs (Intel Xeon 6975P-C).", "HSE06 single point with band energies (8 atoms, 64 k-points, bands at 4 k-points, spin-polarised): 2.2 min on 16 vCPUs (AMD EPYC).", "r²SCAN single point with band energies, 2 runs (8 atoms, bands at 1 k-point, spin-polarised): 10 s (64 k-points) and 15 s (128 k-points) on 4 vCPUs (AMD EPYC).", "r²SCAN single point with band energies, 2 runs (spin-polarised, cell with vacuum): 7.5 min (72 atoms, 15 k-points, bands at 17 k-points) and 8.5 min (48 atoms, 60 k-points, bands at 21 k-points) on 16 vCPUs (AMD EPYC).", "HSE06 single point, unfinished, 3 runs (32 atoms, 12 k-points, spin-polarised, cell with vacuum): 5.0 h each on 16 vCPUs (AMD EPYC), summing to 15 h.", "HSE06 single point (48 atoms, 6 k-points, spin-polarised, cell with vacuum): 82 min on 32 vCPUs (AMD EPYC).", "Together these used 312 vCPU-hours.", "These runs were for 4 cuts of its faces together."]}}